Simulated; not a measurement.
{"material": "Hf0.5Zr0.5O2 with Ti on 12.5% of the cation sites, as a (001) film at -2% biaxial strain", "wanted": "its permittivity, stiffness and piezoelectric constants", "series": ["Hf0.5Zr0.5O2 with n Ti on cation sites, in a cell of 32 formula units, as a (001) film at -2% strain: the number n changes", "Hf0.5Zr0.5O2 with 4 X on cation sites, in a cell of 32 formula units, as a (001) film at -2% strain: the element X changes", "Hf0.5Zr0.5O2 with 4 Ti on cation sites, in a cell of 32 formula units, as a (001) film: the strain changes", "Fluorite oxides with 4 Ti on cation sites, in a cell of 32 formula units, as a (001) film at -2% strain: the host changes"], "method": "Plane-wave PAW DFT in our DFT code, at 0 K, in a neutral periodic cell of 32 formula units, Hf14Zr14Ti4O64, with a smooth cutoff centred at 570 eV (510 in HSE06). Structures were searched with the learned potential PET-MAD, and relaxed on the forces of r²SCAN+rVV10. The cations are in one fixed quasi-random arrangement. The search for the tetragonal phase leans against forms in which Hf and Zr lose their eighth bond, so such a form can lie lower. The film is a bulk cell with no surfaces, whose plane is held at this strain from the same composition's stress-free polar phase (positive is tensile). It can stretch and shear out of that plane. The other phases are clamped to that plane, each in the lowest of the orientations that fit it best. One that wasn't found may last in an orientation that fits less well. Values in r²SCAN, PBEsol and LDA are each relaxed again in that functional, on its own lattice. Gaps are between the last filled and the first empty level on four k-points that include Γ, after a search for lower electronic states, and HSE06's are on the r²SCAN+rVV10 structures. Optical permittivities and Born charges are by perturbation theory, on k-points that our DFT code refines. The ions' harmonic response, the stiffness and the Berry phases are by finite differences on the k-point (¼, ¼, ¼).", "definitions": "Permittivities are relative and at fixed strain, stiffnesses are at fixed field, and piezoelectric constants are the proper ones. All are those of one domain, with no part from moving walls, hopping defects or a change of phase. Axes 1, 2 and 3 are x, y and z, which lie along or near each cell's a, b and c. In the polar phase a is the long axis, and c points along the polarisation as counted from the fluorite structure. The tetragonal phase has a cell like the fluorite's, and its fourfold axis is that of its largest shift, which is usually a. d33f is along the normal of the film, with the plane across it clamped. A mean is a third of the trace. Stiffnesses are the slopes of the stress in the strained state, and C13 is that of σ3. The effective polar frequency is that at which one vibration with all the Born charges' strength would give the ions' part of the permittivity. The shifts are means along axis 3, for a field or a strain along it, and linearity is tested only there. Coordinations are Hoppe's effective ones.", "known_errors": ["Mean errors of r²SCAN+rVV10 against measurements at room temperature, with marks that were set beforehand: monoclinic and polar fluorites' static permittivity, 17% on 4 values (mark 25%); bulk yttria-stabilised zirconia's static permittivity, 21% on 4 values (mark 20%) and 44% on 1 change with doping, which misses; doped tetragonal and cubic films' static permittivity, 41% on 6 values (mark 25%), which misses; yttria-stabilised zirconia's optical permittivity, 9% on 1 value (mark 10%).", "For HfO2 and its alloys alone, the sizes were off by these amounts: static permittivity −31 to +145% (8 values).", "For ZrO2 and its alloys alone, the sizes were off by these amounts: static permittivity −11 to +27% (6 values); optical permittivity +9% (1 value).", "Laboratories differ by up to about half on these permittivities. Stiffnesses, piezoelectric constants, strained films and uncompensated vacancies weren't checked against measurements.", "Against denser k-meshes, in one or two doped cells, the semilocal permittivities, stiffnesses and e33 moved by 0.2% at most, and the shears' e by under 2%, but the one k-point splits tetragonal HfO2's two equal principal values by up to 6%.", "In 16 polar cells VASP, along our DFT code's patterns of shifts, differed on average by 2.9% in the ions' part of ε33, 3.7% in e33 and 0.6% in C33.", "In 3 doped hafnias, the standard deviation between two or three quasi-random arrangements was 0 to 2% in the monoclinic phase's mean static permittivity, 1 to 5% in the polar one's, 18 to 39% in the tetragonal one's and 7 to 43% in e33.", "In 5 doped zirconias, the standard deviation between two or three quasi-random arrangements was 0 to 1% in the monoclinic phase's mean static permittivity, 1 to 10% in the polar one's, 2 to 7% in the tetragonal one's and 3 to 32% in e33."], "doubts": ["Some of these results are doubtful; see the notes after them."], "phases": {"polar orthorhombic (Pca2₁)": {"mean_static_permittivity": {"r²SCAN+rVV10": 24.6, "r²SCAN": 25.9, "PBEsol": 25.8, "LDA": 24.0}, "static_permittivity_normal_to_the_film": {"r²SCAN+rVV10": 26.5, "r²SCAN": 28.5, "PBEsol": 27.0, "LDA": 24.7}, "static_permittivity_11_22_33": {"r²SCAN+rVV10": [21.7, 25.6, 26.5], "r²SCAN": [22.6, 26.8, 28.5], "PBEsol": [23.0, 27.5, 27.0], "LDA": [21.4, 25.9, 24.7]}, "mean_optical_permittivity": {"r²SCAN+rVV10": 5.17, "r²SCAN": 5.14, "PBEsol": 5.64, "LDA": 5.64}, "e33_C_per_m2": {"r²SCAN+rVV10": -0.89, "r²SCAN": -0.99, "PBEsol": -0.78, "LDA": -0.94}, "e31_C_per_m2": {"r²SCAN+rVV10": -1.47, "r²SCAN": -2.13, "PBEsol": -1.32, "LDA": -0.91}, "e32_C_per_m2": {"r²SCAN+rVV10": -2.06, "r²SCAN": -2.23, "PBEsol": -1.91, "LDA": -1.78}, "e15_C_per_m2": {"r²SCAN+rVV10": -0.19, "r²SCAN": -0.32, "PBEsol": -0.17, "LDA": -0.08}, "e24_C_per_m2": {"r²SCAN+rVV10": 0.93, "r²SCAN": 0.9, "PBEsol": 0.99, "LDA": 1.0}, "d33f_pm_per_V": {"r²SCAN+rVV10": -2.18, "r²SCAN": -2.47, "PBEsol": -1.98, "LDA": -2.26}, "C11_C22_C33_GPa": {"r²SCAN+rVV10": [444, 402, 411], "r²SCAN": [403, 396, 406], "PBEsol": [429, 387, 397], "LDA": [471, 408, 418]}, "C23_C13_C12_GPa": {"r²SCAN+rVV10": [148, 129, 189], "r²SCAN": [140, 110, 167], "PBEsol": [145, 129, 186], "LDA": [156, 150, 211]}, "C44_C55_C66_GPa": {"r²SCAN+rVV10": [92, 100, 148], "r²SCAN": [90, 92, 141], "PBEsol": [85, 94, 141], "LDA": [90, 103, 152]}, "gap_eV": {"r²SCAN+rVV10": 3.39, "r²SCAN": 3.36, "PBEsol": 2.99, "LDA": 3.0, "HSE06": 4.66}, "lattice_constants_A": {"r²SCAN+rVV10": [5.131, 4.896, 5.096], "r²SCAN": [5.161, 4.909, 5.106], "PBEsol": [5.121, 4.892, 5.091], "LDA": [5.068, 4.854, 5.053]}, "what_explains_them_in_r²SCAN+rVV10": {"angles_deg": [90.2, 89.9, 90.0], "volume_per_cation_site_A3": 32.01, "density_g_per_cm3": 8.092, "by_element": {"Ti": {"coordination": 6.3, "bond_A": 2.017, "bader_charge_e": 2.36, "mean_born_charge_e": 5.23, "shift_against_O_pm_per_MV_per_cm": 0.95, "shift_against_O_pm_per_percent_of_strain": -0.69}, "Hf": {"coordination": 6.8, "bond_A": 2.113, "bader_charge_e": 2.72, "mean_born_charge_e": 5.31, "shift_against_O_pm_per_MV_per_cm": 0.77, "shift_against_O_pm_per_percent_of_strain": -0.79}, "Zr": {"coordination": 6.8, "bond_A": 2.125, "bader_charge_e": 2.69, "mean_born_charge_e": 5.38, "shift_against_O_pm_per_MV_per_cm": 0.86, "shift_against_O_pm_per_percent_of_strain": -0.83}, "O": {"coordination": 3.4, "bond_A": 2.101, "bader_charge_e": -1.33, "mean_born_charge_e": -2.66}}, "mean_stress_in_the_plane_GPa": -9.4, "anions'_mean_polar_shift_A": 0.305, "effective_polar_frequency_per_cm": 314, "ions'_part_of_the_permittivity_33": {"linear": 21.5, "between fields of ±1 MV/cm": 21.5}, "with_the_ions_clamped": {"e33_C_per_m2": 0.69, "C33_GPa": 451}, "ions'_part_of_e33_C_per_m2": {"linear": -1.59, "between strains of ±0.5%": -1.59}}, "second_code": {"method": "VASP 6.6.1, in r²SCAN+rVV10 at 600 eV on a shifted 2×2×2 k-mesh, from its own forces, stresses and Berry phases at our DFT code's structure, with the ions free only along our DFT code's patterns of shifts", "ions'_part_of_the_permittivity_33": {"our DFT code": 21.47, "VASP": 21.09}, "e33_C_per_m2": {"our DFT code": -0.89, "VASP": -0.92}, "C33_GPa": {"our DFT code": 411, "VASP": 413}}}, "tetragonal (P4₂/nmc)": {"orientation": "It has its fourfold axis along the film's normal.", "mean_static_permittivity": {"r²SCAN+rVV10": 34.1, "r²SCAN": 33.8, "PBEsol": 34.1, "LDA": 33.5}, "static_permittivity_normal_to_the_film": {"r²SCAN+rVV10": 19.7, "r²SCAN": 19.6, "PBEsol": 21.1, "LDA": 20.8}, "static_permittivity's_principal_values": {"r²SCAN+rVV10": [19.5, 34.7, 48.0], "r²SCAN": [19.5, 34.2, 47.6], "PBEsol": [20.9, 34.1, 47.2], "LDA": [20.6, 33.2, 46.7]}, "mean_optical_permittivity": {"r²SCAN+rVV10": 5.02, "r²SCAN": 4.99, "PBEsol": 5.48, "LDA": 5.52}, "gap_eV": {"r²SCAN+rVV10": 3.69, "r²SCAN": 3.7, "PBEsol": 3.2, "LDA": 3.18, "HSE06": 4.98}, "lattice_constants_A": {"r²SCAN+rVV10": [5.131, 4.896, 5.275], "r²SCAN": [5.161, 4.909, 5.305], "PBEsol": [5.121, 4.892, 5.251], "LDA": [5.068, 4.854, 5.185]}, "share_of_Hf_and_Zr_with_eight_bonds_of_those_that_vacancies_allow": {"r²SCAN+rVV10": 0.32, "r²SCAN": 0.36, "PBEsol": 0.29, "LDA": 0.39}, "what_explains_them_in_r²SCAN+rVV10": {"angles_deg": [87.8, 89.9, 90.0], "volume_per_cation_site_A3": 33.11, "density_g_per_cm3": 7.823, "by_element": {"Ti": {"coordination": 4.8, "bond_A": 1.908, "bader_charge_e": 2.34, "mean_born_charge_e": 5.27, "shift_against_O_pm_per_MV_per_cm": 0.55}, "Hf": {"coordination": 6.2, "bond_A": 2.104, "bader_charge_e": 2.73, "mean_born_charge_e": 5.32, "shift_against_O_pm_per_MV_per_cm": 0.63}, "Zr": {"coordination": 6.6, "bond_A": 2.136, "bader_charge_e": 2.69, "mean_born_charge_e": 5.38, "shift_against_O_pm_per_MV_per_cm": 0.51}, "O": {"coordination": 3.1, "bond_A": 2.087, "bader_charge_e": -1.33, "mean_born_charge_e": -2.67}}, "mean_stress_in_the_plane_GPa": -4.2, "anions'_mean_tetragonal_shift_along_a_b_c_A": [0.01, 0.01, 0.35], "effective_polar_frequency_per_cm": 254, "ions'_part_of_the_permittivity_33": {"linear": 14.9, "between fields of ±1 MV/cm": 14.9}}}, "monoclinic (P2₁/c)": {"orientation": "It has its long axis (when stress-free) along the film's normal and its twofold axis in the film's plane.", "mean_static_permittivity": {"r²SCAN+rVV10": 20.0, "r²SCAN": 20.4, "PBEsol": 20.7, "LDA": 19.5}, "static_permittivity_normal_to_the_film": {"r²SCAN+rVV10": 16.3, "r²SCAN": 16.6, "PBEsol": 16.8, "LDA": 15.9}, "static_permittivity's_principal_values": {"r²SCAN+rVV10": [15.8, 21.7, 22.4], "r²SCAN": [16.0, 22.4, 22.9], "PBEsol": [16.4, 22.4, 23.2], "LDA": [15.6, 21.0, 22.0]}, "mean_optical_permittivity": {"r²SCAN+rVV10": 5.02, "r²SCAN": 4.98, "PBEsol": 5.45, "LDA": 5.46}, "gap_eV": {"r²SCAN+rVV10": 3.49, "r²SCAN": 3.46, "PBEsol": 3.05, "LDA": 3.06, "HSE06": 4.73}, "lattice_constants_A": {"r²SCAN+rVV10": [5.131, 4.896, 5.306], "r²SCAN": [5.161, 4.909, 5.33], "PBEsol": [5.121, 4.892, 5.317], "LDA": [5.068, 4.854, 5.27]}, "what_explains_them_in_r²SCAN+rVV10": {"angles_deg": [97.9, 89.9, 90.0], "volume_per_cation_site_A3": 33.01, "density_g_per_cm3": 7.846, "by_element": {"Ti": {"coordination": 6.0, "bond_A": 2.003, "bader_charge_e": 2.35, "mean_born_charge_e": 5.19, "shift_against_O_pm_per_MV_per_cm": 0.56}, "Hf": {"coordination": 6.7, "bond_A": 2.108, "bader_charge_e": 2.71, "mean_born_charge_e": 5.25, "shift_against_O_pm_per_MV_per_cm": 0.41}, "Zr": {"coordination": 6.6, "bond_A": 2.117, "bader_charge_e": 2.67, "mean_born_charge_e": 5.32, "shift_against_O_pm_per_MV_per_cm": 0.44}, "O": {"coordination": 3.4, "bond_A": 2.097, "bader_charge_e": -1.33, "mean_born_charge_e": -2.64}}, "mean_stress_in_the_plane_GPa": -8.8, "effective_polar_frequency_per_cm": 354, "ions'_part_of_the_permittivity_33": {"linear": 11.6, "between fields of ±1 MV/cm": 11.6}}}}, "changes": {"from": "Hf0.5Zr0.5O2 with Ti on 12.5% of the cation sites, as a (001) film at 0% biaxial strain", "the polar phase's static permittivity normal to the film": {"r²SCAN+rVV10": -3.9, "r²SCAN": -3.8, "PBEsol": -3.9, "LDA": -2.2, "methods_agree_on_the_sign": "yes"}, "the polar phase's e33, in C/m²": {"r²SCAN+rVV10": 1.35, "r²SCAN": 1.19, "PBEsol": 1.29, "LDA": 0.94, "methods_agree_on_the_sign": "yes"}, "the polar phase's d33 with its plane clamped, in pm/V": {"r²SCAN+rVV10": 4.08, "r²SCAN": 3.55, "PBEsol": 4.05, "LDA": 2.77, "methods_agree_on_the_sign": "yes"}, "the monoclinic phase's static permittivity normal to the film, with its long axis (when stress-free) along the film's normal and its twofold axis in the film's plane": {"r²SCAN+rVV10": -0.6, "r²SCAN": -0.7, "PBEsol": -0.6, "LDA": -0.5, "methods_agree_on_the_sign": "yes"}}, "r²SCAN+rVV10_structure_of_the_polar_phase": {"cell_A": [[10.262, 0.0, 0.0], [0.0, 9.793, 0.0], [0.011, -0.027, 10.192]], "fractional_positions": {"Ti": "0.9815 0.9922 0.9993; 0.7681 0.4901 0.7502; 0.4802 0.4935 0.4983; 0.5168 0.2607 0.2552", "Hf": "0.9826 0.9902 0.4999; 0.0164 0.7612 0.2488; 0.9825 0.4906 0.5027; 0.0140 0.2589 0.7493; 0.7343 0.7553 0.4975; 0.7306 0.2655 0.5038; 0.5156 0.7533 0.7466; 0.5162 0.7587 0.2487; 0.4836 0.4861 0.0040; 0.5197 0.2650 0.7510; 0.2669 0.9917 0.2460; 0.2323 0.7611 0.0011; 0.2345 0.7597 0.4966; 0.2335 0.2562 0.9982", "Zr": "0.0149 0.7600 0.7511; 0.9826 0.4886 0.9982; 0.0160 0.2595 0.2516; 0.7666 0.9898 0.7504; 0.7653 0.9943 0.2473; 0.7366 0.7572 0.9993; 0.7638 0.4885 0.2534; 0.7319 0.2598 0.0027; 0.4865 0.9916 0.9972; 0.4862 0.9916 0.5003; 0.2659 0.9899 0.7513; 0.2676 0.4903 0.7491; 0.2695 0.4877 0.2517; 0.2370 0.2612 0.4996", "O": "0.8698 0.8526 0.8748; 0.8809 0.8518 0.6224; 0.8681 0.8525 0.3731; 0.8860 0.8567 0.1207; 0.9314 0.5828 0.8109; 0.8133 0.5857 0.5708; 0.9359 0.5879 0.3194; 0.8137 0.5848 0.0689; 0.8642 0.3549 0.8710; 0.8791 0.3543 0.6273; 0.8686 0.3523 0.3777; 0.8806 0.3495 0.1248; 0.9377 0.0852 0.8211; 0.8138 0.0893 0.5669; 0.9345 0.0874 0.3176; 0.8186 0.0822 0.0589; 0.6184 0.8874 0.8710; 0.6313 0.8895 0.6220; 0.6187 0.8990 0.3719; 0.6327 0.8946 0.1225; 0.6891 0.6502 0.8060; 0.5604 0.6517 0.5569; 0.6870 0.6650 0.3138; 0.5646 0.6602 0.0664; 0.6219 0.3995 0.8780; 0.6358 0.4029 0.6325; 0.6110 0.3989 0.3827; 0.6264 0.3951 0.1319; 0.6823 0.1591 0.8220; 0.5667 0.1632 0.5715; 0.6817 0.1719 0.3129; 0.5644 0.1616 0.0757; 0.3688 0.8489 0.8728; 0.3819 0.8482 0.6223; 0.3699 0.8586 0.3717; 0.3817 0.8517 0.1234; 0.4365 0.5846 0.8186; 0.3177 0.5831 0.5588; 0.4376 0.5878 0.3235; 0.3146 0.5846 0.0669; 0.3701 0.3500 0.8764; 0.3881 0.3578 0.6219; 0.3752 0.3523 0.3752; 0.3846 0.3446 0.1298; 0.4377 0.0870 0.8132; 0.3149 0.0858 0.5634; 0.4389 0.0994 0.3097; 0.3124 0.0827 0.0603; 0.1147 0.9010 0.8811; 0.1309 0.8972 0.6247; 0.1196 0.8993 0.3745; 0.1297 0.8987 0.1248; 0.1851 0.6636 0.8172; 0.0677 0.6625 0.5648; 0.1880 0.6657 0.3125; 0.0640 0.6611 0.0661; 0.1185 0.3953 0.8741; 0.1307 0.3973 0.6250; 0.1198 0.3990 0.3758; 0.1316 0.3903 0.1234; 0.1878 0.1660 0.8114; 0.0635 0.1636 0.5650; 0.1871 0.1643 0.3125; 0.0610 0.1504 0.0583"}}, "notes_on_the_results": {"doubts": ["In every method the tetragonal cell has distorted with the cell's own period, and only 29 to 39% of the Hf and Zr that could have eight bonds keep them. That can halve its permittivity."]}, "run_times": ["one phase's search with PET-MAD, and its r²SCAN+rVV10 relaxations in our DFT code, 3 runs (96 atoms): 193 to 444 s each on 4 vCPUs (AMD EPYC).", "one phase's search with PET-MAD, and its r²SCAN+rVV10 relaxations in our DFT code, 3 runs (96 atoms): 168 to 699 s each on 8 vCPUs (AMD EPYC).", "one phase's r²SCAN+rVV10 relaxations in our DFT code as a clamped film, with starts and steps from PET-MAD, 3 runs (96 atoms): 139 to 517 s each on 8 vCPUs (AMD EPYC, Intel Xeon).", "r²SCAN+rVV10 relaxations and responses to fields and strains, for 3 phases, in our DFT code (96 atoms): 3,013 s on 16 vCPUs (AMD EPYC).", "the phases relaxed again in r²SCAN, in our DFT code, with steps from PET-MAD (96 atoms): 238 s on 8 vCPUs (AMD EPYC).", "r²SCAN relaxations and responses to fields and strains, for 3 phases, in our DFT code (96 atoms): 1,171 s on 16 vCPUs (AMD EPYC).", "the phases relaxed again in PBEsol, in our DFT code, with steps from PET-MAD (96 atoms): 527 s on 8 vCPUs (Intel Xeon).", "PBEsol relaxations and responses to fields and strains, for 3 phases, in our DFT code (96 atoms): 2,026 s on 16 vCPUs (Intel Xeon).", "the phases relaxed again in LDA, in our DFT code, with steps from PET-MAD (96 atoms): 189 s on 8 vCPUs (AMD EPYC).", "LDA relaxations and responses to fields and strains, for 3 phases, in our DFT code (96 atoms): 849 s on 16 vCPUs (AMD EPYC).", "HSE06 single points in our DFT code, with a search for lower electronic states (96 atoms): 29 s on one H100."]}